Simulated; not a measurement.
{"formula": "Zr3SiO8", "space_group": "I-42m", "property": "point defect", "of": {"defect": "Al on Zr's site", "site": ["Zr", "4d", 0, 0.5, 0.25]}, "method": {"name": "r²SCAN supercell at one k-point, searched from several starting structures in PBEsol, corrected for its size, and set against HSE06's band edges", "program": "VASP 6.6.1, with our DFT code for the band edges and the permittivity, and pydefect 0.10.1 for the correction", "known_error": "Twenty-four acceptors' levels were 0.26 eV from measured ones on average, and mostly too deep, and localised holes were up to 0.8 eV too deep; formation energies were 0.5 eV off for Schottky and Frenkel pairs, nearly all in halides, and a like calculation of neutral oxygen vacancies was 0.8 eV off."}, "notes": ["Charges from +1 to −1 were calculated, in a supercell of 96 atoms whose images lie 9.9 Å apart. There, at one mean-value k-point, away from Γ, VASP relaxed nine defect structures with PBEsol, and then, with r²SCAN, the best at each charge that the defect held. A relaxation stops, often at its first step in the second functional, once it is predicted to gain under 4 meV more in the first or 8 meV in the second, and that gain is counted. One that runs out of steps may have up to 50 meV left. The size correction (after Kumagai and Oba) uses a static permittivity of 16 to 24 by axis. Of two sites it is on the one that is lowest at a charge of −1, by 1.47 eV in PBEsol. Its other charges were started only there, and on another site its levels may differ.", "The remaining notes are on the crystal's structure and ground state.", "The gap in r²SCAN is typically 20 to 30% too narrow, by our tests."], "caution": "Some of these results are doubtful; see the notes after them.", "structure": {"cell": {"a": 4.966, "c": 10.455}, "sites": [["Zr", "2a", 0, 0, 0], ["Zr", "4d", 0, 0.5, 0.25], ["Si", "2b", 0, 0, 0.5], ["O", "8i", 0.1893, 0.1893, 0.1613], ["O", "8i", 0.201, 0.201, 0.4161]], "relaxed_in": "r²SCAN", "starting_structure": "a calculated one from the Open Quantum Materials Database"}, "values": {"host_band_gap_eV": 5.66, "stable_charges": [1, 0, -1], "transition_levels": [{"charges": "+1/0", "above_valence_band_eV": null, "below_conduction_band_eV": null}, {"charges": "0/-1", "above_valence_band_eV": 0.89, "below_conduction_band_eV": 4.76, "kind": "hole localised at the defect"}], "formation_energy_with_fermi_level_at_valence_band_top_eV": {"+1": 1.77, "0": 2.14, "-1": 3.03}, "formation_energy_with_fermi_level_in_mid_gap_eV": 0.21, "growth_for_these_energies": {"favours_the_defect": "most", "chemical_potentials_from_elements_at_0_K_eV": {"Al": -6.62, "Zr": -9.03}, "in_equilibrium_with": ["the phases into which the crystal would decompose, in its place", "O₂ gas at 1000 K and 1 bar", "solid ZrSiO₄ from the Materials Project", "solid Al₂O₃ from the Materials Project"]}, "unpaired_electrons": {"+1": 0, "0": 1, "-1": 0}, "capture_of_a_carrier": {"charge_before": 0, "captures": "electron", "zero_phonon_line_eV": 4.76, "relaxation_energy_eV": 1.28, "mean_phonon_energy_meV": 54, "huang_rhys_factor": 23.6, "classical_barrier_to_nonradiative_capture_eV": 2.36, "emission_peak_if_radiative_eV": 3.48, "emission_width_at_300_K_eV": 0.7}}, "ground_state": {"method": "r²SCAN", "program": "our DFT code", "energy_above_hull_meV_per_atom": 47, "magnetic_order": "none"}, "notes_on_the_results": {"notes": ["Aligned by the mean electrostatic potential, HSE06's valence-band top lies 0.76 eV below r²SCAN's, and its conduction-band bottom 0.37 eV above r²SCAN's, whose gap is 4.53 eV with the supercell's settings. Unless it is said below, a deep level stays put while those edges move, so its depth changes by that edge's shift.", "The level (+1/0) isn't settled, since if the localised hole comes out too deep, it comes out too near the valence band. The crossing (+1/−1) doesn't depend on that, and lies 0.63 eV above the valence-band top. At the level (0/−1) the hole is localised on a single O (one with 1 Al and 2 Zr neighbours). Its energy is taken from the orbital that it empties, in the distorted cell with that orbital filled, since r²SCAN would spread it out, and moves with the valence-band top from r²SCAN to HSE06.", "At a charge of −1, it has 4 O at 1.83 Å, where Zr had 4 O at 2.03 Å. At a charge of +1, it has 5 O at 1.80 to 2.00 Å, where Zr had 4 O at 2.03 Å, and lies 0.5 Å off the site, and one O atom has moved 1.4 Å off its site. At a charge of 0 the defect has the localised hole. 73% of its orbital is on one O, with 6% on another O nearby. The first O's bond to Al, of 1.83 Å, lengthens by 0.09 Å, and its 2 bonds to Zr, of 2.06 to 2.19 Å, lengthen by between 0.17 and 0.20 Å.", "These energies put the crystal 47 meV per atom above its competing phases of other formulas, so it is taken as level with them, which narrows the chemical potentials' range or fixes them.", "At a charge of 0 the defect can capture an electron from the conduction-band bottom, which frees 4.76 eV. The atoms then move, by 3.2 amu^½ Å in mass-weighted distance, and give 1.28 eV to phonons, so the emission peaks at 3.48 eV. Of that relaxation, 0.34 eV is the correction for the cell's size, mostly for the ions' polarisation beyond it. The motion and its forces are only those within the cell. By the forces that set off that motion, the phonons' mean energy is 54 meV, and so the Huang–Rhys factor is 24. That makes the band 0.62 eV wide at half its height in the cold, and 0.70 eV at 300 K. The two states' parabolas cross 2.4 eV up, which is the classical barrier to capture without light. Any error in HSE06's gap passes into these energies. Stiff modes rule the phonons' mean energy, so the Huang–Rhys factor is a lower bound. The electron is taken from its band's edge, though by this method it first traps itself in this crystal, by 0.57 eV, which would lower the zero-phonon line by as much. In our tests in GaN, this method's emission peaks were 0.15 to 0.9 eV too low.", "By this method a hole also traps itself in the perfect crystal, by 0.48 eV, so no more than the rest of its depth binds it to the defect.", "These numbers aren't settled, and are only for information. Counted from the valence-band top, the runs put the level (+1/0) at 0.37 eV.", "O₂ is taken as no richer than at 1000 K and 1 bar, and all else is at 0 K. With the Fermi level less than 2.62 eV below the conduction-band bottom its energy is below zero, so it would form until it had pushed the Fermi level back.", "The charge 0 is stable by only 0.26 eV, which is within this method's error, so it may not be stable at all. This Al has no valence electron left to give once the defect's charge is −1, so at +1 the further holes are on the host's atoms, some of which may have formed a new bond. Only the nearest neighbours are listed, so longer bonds may be left out. HSE06 often makes so wide a gap too narrow, by a few tenths of an eV or, in the widest, by over 2 eV, so levels may lie further from one edge or both than is given, and one just inside the true gap may be missed. The edges' error also passes into the formation energies of charged states, and of those with a shallow or localised carrier."]}, "run_times": {"this_property": ["Our DFT code, r²SCAN single point (12 atoms, 75 k-points): 5 s on 4 vCPUs (Intel Xeon 6975P-C).", "Our DFT code, HSE06 single point with band energies (12 atoms, 75 k-points, bands at 4 k-points): 84 s on 16 vCPUs (AMD EPYC).", "Our DFT code, r²SCAN single point with band energies (12 atoms, 147 k-points, bands at 4 k-points): 6 s on 4 vCPUs (Intel Xeon 6975P-C).", "Our DFT code, r²SCAN DFPT Γ-point phonons, permittivity and Born charges with their ground state (12 atoms, 75 k-points, further k-points of its own for the field's response): 13 s on 16 vCPUs (AMD EPYC).", "pydefect, finite-size charge corrections, 15 runs: 2 to 4 s each on 4 vCPUs, summing to 45 s.", "Its runs, timed or not, include those on the perfect crystal, and any on an element, but not those behind its hull of competing phases."]}}